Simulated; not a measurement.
{"formula": "NiRuPt2", "space_group": "Pmmm", "property": "relaxed structure and formation energy", "method": {"name": "r²SCAN", "program": "dft", "known_error": "On magnetic metals in our tests, it missed measured formation enthalpies by 0.08 eV per atom and volumes by 2% on average. Its competing phases and elements may have used any of our builds. Put on one zero, their energies agreed within 0.13 meV per atom in nine of ten, but about one magnetic run in fifty ended in another state."}, "notes": ["A learned potential took the relaxation's first steps, and DFT finished it. No distortion of lower symmetry was looked for, except any that an order of spins or orbitals brings, so the crystal may be unstable against one.", "The values with spin–orbit coupling rest on a further run, with no atom moved and the spins started along c. All the others leave it out.", "The hull is built from a list of measured and predicted phases of these elements, in the same method. Most of those were relaxed by a learned potential and then loosely by DFT, which in a few left the potential's cell as it was.", "In our tests the cohesive energies of 22 transition metals missed by 0.4 eV per atom on average, and a compound carries its elements' errors in proportion.", "The states at the Fermi level are averaged over about 0.1 eV.", "The formation energy is relative to ferromagnetic fcc Ni, hcp Ru and fcc Pt.", "The magnetic orders were compared without spin–orbit coupling, which is strong on Ru, and can change which is lowest.", "r²SCAN can give a metal moments that are too large, or that the real one lacks, and can choose the wrong order."], "structure": {"cell": {"a": 2.71, "b": 3.818, "c": 5.357}, "sites": [["Ni", "1a", 0, 0, 0], ["Ru", "1c", 0, 0, 0.5], ["Pt", "2t", 0.5, 0.5, 0.2476]], "relaxed_in": "r²SCAN", "before_relaxation": {"source": "a calculated one from the Alexandria database", "space_group": "Pmmm", "cell": {"a": 2.748, "b": 3.817, "c": 5.381}, "sites": [["Ni", "1a", 0, 0, 0], ["Ru", "1c", 0, 0, 0.5], ["Pt", "2t", 0.5, 0.5, 0.248]]}}, "values": {"formation_energy_eV_per_atom": -0.01, "energy_above_hull_meV_per_atom": 83, "cohesive_energy_eV_per_atom": 5.59, "band_gap_eV": 0.0, "states_at_fermi_level_per_eV_per_atom": 1.09, "unenhanced_sommerfeld_coefficient_mJ_per_K2_per_mol_of_atoms": 2.57, "density_g_per_cm3": 16.47, "volume_Å3_per_atom": 13.86, "magnetic_order": "antiferromagnetic", "kind_of_order_is_decided_in_this_method": true, "net_moment_μB_per_formula_unit": 0.0, "formation_energy_with_spin_orbit_eV_per_atom": -0.011, "band_gap_with_spin_orbit_eV": 0.0, "states_at_fermi_level_with_spin_orbit_per_eV_per_atom": 1.12, "dimensions_of_bonding": 3, "is_polar": false, "nearest_neighbours_Å": {"Pt–Pt": 2.65, "Ni–Ru": 2.68}, "neighbours": {"Ni": "2 Ru at 2.68 Å, 8 Pt at 2.69 Å and 2 Ni at 2.71 Å [cuboctahedron]", "Ru": "2 Ni at 2.68 Å, 8 Pt at 2.70 Å and 2 Ru at 2.71 Å [cuboctahedron]", "Pt": "4 Pt (1 at 2.65, 1 at 2.70 and 2 at 2.71 Å), 4 Ni at 2.69 Å and 4 Ru at 2.70 Å [cuboctahedron]"}, "lowest_mixture_of_other_formulas": [{"formula": "NiPt2", "space_group": "I4/mmm", "share_of_atoms": 0.75, "formation_energy_eV_per_atom": -0.125, "structure_is_from": "Alexandria"}, {"formula": "Ru", "share_of_atoms": 0.25}], "energy_above_that_mixture_meV_per_atom": 83}, "notes_on_the_results": {"notes": ["Another structure of this formula, one built by analogy with a form of FeNiPt₂, in space group P4/mmm, lies 51 meV per atom above the crystal."]}, "run_times": {"relaxation_and_ground_state": ["The learned potential PET-OMat, first guess at the structure, which DFT may not use (4 atoms): 9 s on 4 vCPUs (AMD EPYC).", "r²SCAN single point, 14 runs: from 7 s (4 atoms, 144 k-points, spin-polarised) to 52 s (8 atoms, 420 k-points, spin-polarised, light settings) on 4 vCPUs (AMD EPYC), summing to 5.8 min.", "r²SCAN single point, 5 runs (spin-polarised): from 16 s (16 atoms, 192 k-points, light settings) to 85 s (16 atoms, 924 k-points) on 16 vCPUs (AMD EPYC), summing to 3.0 min.", "r²SCAN relaxation, 6 runs (spin-polarised): from 15 s (4 atoms, 630 k-points, 8 steps) to 35 s (16 atoms, 180 k-points, 5 steps) on 16 vCPUs (AMD EPYC), summing to 2.4 min.", "r²SCAN single point, 2 runs (spin-polarised, light settings): 83 s (8 atoms, 400 k-points) and 3.0 min (4 atoms, 800 k-points) on 4 vCPUs (AMD EPYC).", "r²SCAN single point with band energies (16 atoms, 924 k-points, bands at 202 k-points, spin-polarised): 1.8 min on 16 vCPUs (AMD EPYC).", "r²SCAN single point with density of states (16 atoms, 96 k-points, 768-point k-mesh for the density of states, spin-polarised): 40 s on 16 vCPUs (AMD EPYC).", "r²SCAN+SOC single point with density of states (16 atoms, 96 k-points, 768-point k-mesh for the density of states): 2.2 min on 16 vCPUs (AMD EPYC).", "Together these used 3.4 vCPU-hours."]}}